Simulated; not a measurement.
{"formula": "Mg4ZrAg", "space_group": "P4/mmm", "property": "orbital make-up of the electronic states", "method": {"name": "r²SCAN, with Löwdin's projections of the states", "program": "our DFT code", "known_error": "In our tests on 61 crystals, our DFT code and VASP agreed within 0.05 eV on a centre and 1 point on a share nine times in ten, but another choice of orbitals often changes a share by 10 to 60% of itself, and typically moves a centre by 0.1 eV, or by 0.3 for an early metal's d and 0.7 for a metal's p."}, "notes": ["Our DFT code projects the states on free atoms' orbitals, made orthogonal by Löwdin's method, and our own script averages over energy, so counts and shares are approximate.", "A shell's centre is the mean energy of the middle 80% of its filled states, over all its element's atoms, and its marks are the means around their 10% and 90% points. Its count includes its share of the bonds, so a formally empty shell has one too.", "Energies are from the Fermi level, and states are counted down to −12 eV, or −17 for Zr 4d. A shell may have gaps between its marks, so its centre is a mean and needn't be a level. Weight in a distant band can pull a mark far out, and the centre too.", "Densities of states are of both spins, and are converged to about 5%, except beside narrow peaks and in dips. Those at the Fermi level are averaged over about 0.1 eV, so beside a steep edge they take in its tail."], "caution": "Some of these results are doubtful; see the notes after them.", "values": {"filled_shells": {"Zr 4d": {"electrons_per_atom": 3.6, "centre_eV": -1.05, "lower_mark_eV": -2.6, "upper_mark_eV": -0.2}, "Ag 4d": {"electrons_per_atom": 9.9, "centre_eV": -5.38, "lower_mark_eV": -5.9, "upper_mark_eV": -4.7}}, "states_at_the_fermi_level_per_eV_per_atom": 0.46, "mean_states_per_eV_per_atom_in_ranges_from_the_fermi_level": {"−1.5 to 0 eV": 0.6, "−0.3 to 0 eV": 0.58, "0 to 0.3 eV": 0.39, "0 to 1.5 eV": 0.38}, "shares_at_the_fermi_level_percent": {"Zr 4d": 52, "Ag 4d": 1, "the rest": 48}, "states_at_the_fermi_level_per_eV_per_atom_of_its_element": {"Zr 4d": 1.42, "Ag 4d": 0.021}}, "structure": {"cell": {"a": 3.291, "c": 11.466}, "sites": [["Mg", "2g", 0, 0, 0.3581], ["Mg", "2h", 0.5, 0.5, 0.1809], ["Zr", "1a", 0, 0, 0], ["Ag", "1d", 0.5, 0.5, 0.5]], "relaxed_in": "r²SCAN", "starting_structure": "a calculated one from the Alexandria database"}, "ground_state": {"method": "r²SCAN", "program": "our DFT code", "energy_above_hull_meV_per_atom": 26, "magnetic_order": "none"}, "notes_on_the_results": {"notes": ["Within 1.5 eV of the Fermi level the density of states, per eV and atom and averaged over about 0.1 eV, is highest (0.72) at −0.40 eV. It stays above half of that from −1.93 to +0.23 eV, which reaches beyond those 1.5 eV. Within 1.5 eV of the Fermi level it is lowest (0.29) at +0.65 eV.", "The rest of the states lies in shells that aren't named, such as most elements' outer s, or in no orbital, as between the atoms. At the Fermi level it is so large that the named shells are a poor description. Most metals' empty p shells aren't projected on, so their neighbours' counts and shares take in part of that weight."]}, "run_times": {"this_property": ["Our DFT code, r²SCAN single point with density of states (6 atoms, 363 k-points, 2,400-point k-mesh for the density of states): 26 s on 4 vCPUs (AMD EPYC)."]}}